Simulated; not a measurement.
{"formula": "MgCoP", "space_group": "Pnma", "property": "magnetocrystalline anisotropy and orbital moments", "method": {"name": "r²SCAN with spin–orbit coupling, in the projected form, by second variation, summed by tetrahedra, without the spins' canting", "program": "dft", "known_error": "On 20 ferromagnetic metals in our tests, given their measured structures and orders, it had the measured easy direction for 16 and the anisotropy constant within a factor of two for 10, but another order can reverse its sign. r²SCAN has no unique form for spins that can tilt. On 60 random magnets with small cells, in the DFT code but with smearing, older PAW data and coarser k-meshes, the spin–orbit part in its multicollinear form, which we trust less, differed from the projected form's by a median of 21%, and had the other sign for 6."}, "notes": ["The anisotropy is for 0 K, and includes the dipolar energy. We haven't tested the orbital moments against measurements.", "The remaining notes are on the crystal's structure and ground state.", "r²SCAN puts the magnetic metals Cr, Fe and Co too low in energy beside many of their compounds, so one that has been made can seem unstable, most of all where that element is among its competing phases.", "r²SCAN can give a metal moments that are too large, or that the real one lacks, and can choose the wrong order."], "structure": {"cell": {"a": 6.211, "b": 3.77, "c": 6.654}, "sites": [["Mg", "4c", 0.0074, 0.25, 0.1796], ["Co", "4c", 0.1477, 0.25, 0.5591], ["P", "4c", 0.2904, 0.25, 0.881]], "relaxed_in": "r²SCAN", "starting_structure": "a calculated one from the Open Quantum Materials Database"}, "values": {"anisotropy_constant_MJ_per_m3": 0.21, "anisotropy_energy_meV_per_magnetic_atom": 0.05, "easy_axis": "a", "hard_axis": "c", "direction_is_clear_of_the_k_point_error": true, "orbital_moments_μB": {"spins along a": {"Co": 0.022}, "spins along b": {"Co": 0.02}}}, "ground_state": {"method": "r²SCAN", "program": "dft", "energy_above_hull_meV_per_atom": 53, "magnetic_order": "antiferromagnetic"}, "notes_on_the_results": {"notes": ["In the calculated order, spins are parallel out to 3.77 Å, and opposed in all of the Co–Co pairs at 4.01 Å and in all at 4.03 Å. The real crystal's pattern can be another.", "Spin–orbit coupling is added to the collinear state by second variation. In r²SCAN the spin moments within atomic spheres are Co ±0.56 μB.", "The easiest direction is a. Spins along b cost 0.050 meV per magnetic atom more, and along c, the hardest, 0.055. The barrier between the first two is K = 0.206 MJ/m³, to within about 0.041 from the k-points and how they are summed.", "In meV per magnetic atom, the energy along b less that along a is made of +0.049 from spin–orbit coupling in second variation with smearing, +0.002 from removing the smearing and −0.001 from the dipolar fields between the atoms (without a sample's shape). Half the change in each element's spin–orbit energy is Mg +0.000, Co +0.053, P −0.005. That splits what two elements cause together equally between them, and would add up to the first part if second order were exact.", "Orbital moments are means over a site's atoms, projected on orthogonalised (Löwdin) atomic orbitals, in second variation, and positive where parallel to the atom's spin.", "The dipolar part is summed over the spin density of the run without spin–orbit coupling. It leaves out each atom's field on itself, taking an atom to be all the points that lie nearest to it.", "In its projected form, r²SCAN sees the spin density only along the direction that is being tested, so a tilt of the spins away from that direction has no exchange field. Symmetry lets the spins cant when they lie along some of these directions. The projected form leaves out the energy of that canting, which can exceed the whole anisotropy, and reverse its sign.", "The finest k-mesh has 2,000 points. The directions' energies are summed on it by tetrahedra, which have no smearing but converge more slowly with the k-mesh. The density, the spin and orbital moments and the elements' shares have a Gaussian smearing of 0.1 eV. The PAW data and the cutoff, of 561 eV, are the defaults of the DFT code."]}, "run_times": {"this_property": ["r²SCAN single point (12 atoms, 250 k-points, spin-polarised): 25 s on 4 vCPUs (Intel Xeon).", "NumPy and SciPy, dipolar sum over the spin density: 4 s on 4 vCPUs (Intel Xeon).", "r²SCAN single point with force-theorem magnetic anisotropy, continued from the converged state (12 atoms, 250 k-points, 2,000-point k-mesh for the non-self-consistent bands, spin-polarised): 5.4 min on 4 vCPUs (Intel Xeon).", "Together these used 23 vCPU-minutes."]}}